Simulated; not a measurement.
{"formula": "V4W3Ru2", "space_group": "P-3m1", "property": "electric field gradients and quadrupole couplings", "method": {"name": "r²SCAN", "program": "dft", "known_error": "In our tests on 74 crystals, 83 quadrupole couplings of various elements lay typically 10% from the measured ones, and within 25% four times in five, though small ones can be far off."}, "notes": ["The gradients are for atoms at rest. Vzz is the tensor's principal value of largest size. A coupling is the size of eQVzz/h, for the isotope's tabulated quadrupole moment Q (Stone, IAEA, INDC(NDS)-0833, 2021). A site's number counts its element's sites in the structure's order.", "Spin–orbit coupling is left out, which can move the gradients at and beside W. In our tests it moved some heavy elements' by next to nothing, and Bi's in Bi₂Se₃ by over half.", "We haven't compared a gradient at W1 with measurement, so the known error doesn't cover it."], "caution": "Some of these results are doubtful; see the notes after them.", "values": {"sites": {"V1": {"Vzz_1e21_V_per_m2": 0.27, "asymmetry": 0.0, "Vzz_axis": "along c (along its bonds to V and W)", "isotope": "51V", "quadrupole_coupling_size_MHz": 0.333, "highest_NQR_line_MHz": 0.071}, "V2": {"Vzz_1e21_V_per_m2": -0.83, "asymmetry": 0.0, "Vzz_axis": "along c (along its bonds to Ru and W)", "isotope": "51V", "quadrupole_coupling_size_MHz": 1.04, "highest_NQR_line_MHz": 0.223}, "W1": {"Vzz_1e21_V_per_m2": 1.62, "asymmetry": 0.0}, "W2": {"Vzz_1e21_V_per_m2": null}, "Ru": {"Vzz_1e21_V_per_m2": null}}}, "structure": {"cell": {"a": 4.302, "c": 7.93}, "sites": [["V", "2c", 0, 0, 0.3307], ["V", "2d", "1/3", "2/3", 0.107], ["W", "1a", 0, 0, 0], ["W", "2d", "1/3", "2/3", 0.442], ["Ru", "2d", "1/3", "2/3", 0.782]], "relaxed_in": "r²SCAN", "starting_structure": "a calculated one from the Alexandria database"}, "ground_state": {"method": "r²SCAN", "program": "dft", "energy_above_hull_meV_per_atom": 59, "magnetic_order": "none"}, "notes_on_the_results": {"notes": ["In 10²¹ V/m², Vzz comes out as +0.15 (asymmetry 0.00) at W2 and −0.09 (asymmetry 0.00) at Ru. That isn't given as a value, since it changes much with the k-points.", "At V1, a coarser mesh of k-points changes the gradient by 9%.", "At V2, a coarser mesh of k-points changes the gradient by 6%.", "By Löwdin's projections, V1's d orbitals hold 3.89 electrons, and dxy + dx²−y² − (dxz + dyz)/2 − dz² is −0.04, with z along the axis of Vzz; V2's d orbitals hold 3.86 electrons, and dxy + dx²−y² − (dxz + dyz)/2 − dz² is −0.06, with z along the axis of Vzz. These counts move charge from anions to cations, so they compare only between sites with like neighbours, and to about 0.03 electron. A positive imbalance makes Vzz more positive, but uneven p orbitals, which aren't counted, often outweigh it.", "At W1, a coarser mesh of k-points may change the gradient by up to a quarter, or by 0.04 × 10²¹ V/m² where it is small."]}, "run_times": {"this_property": ["r²SCAN single point with electric field gradients, 2 runs (9 atoms): 15 s (1,800 k-points) and 20 s (3,600 k-points) on 16 vCPUs (AMD EPYC).", "r²SCAN single point (9 atoms, 972 k-points): 28 s on 4 vCPUs (AMD EPYC).", "Together these used 11 vCPU-minutes."]}}